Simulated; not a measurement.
{"material": "GaSe-type GaInSe₂ (Se–Ga–In–Se from the bottom) on GaSe-type GaInSe₂ (Se–In–Ga–Se from the bottom), parallel", "series": ["One layer on GaSe-type GaInSe₂ (Se–In–Ga–Se from the bottom), parallel, on a common lattice: the upper layer changes", "GaSe-type GaInSe₂ (Se–Ga–In–Se from the bottom) on one layer, parallel, on a common lattice: the lower layer changes", "Bilayers of one compound, of GaSe's type, in which one layer is the mirror image of the other: the compound changes"], "method": "Plane-wave PAW DFT in VASP, with static nuclei and a dipole correction, for a free-standing stack. It's relaxed in r²SCAN+rVV10 at 480 eV and 12×12 k-points, and again in each of rev-vdW-DF2, optB86b-vdW and LDA, on that method's own lattice. The lattice is the lone layer's. HSE06-D3(BJ) gives single points on the r²SCAN+rVV10 structures, at 350 eV and 6×6 k-points. Levels are generalised Kohn–Sham ones, on the mesh and the lines of symmetry, or for HSE06 on its mesh and at the main method's edges and valleys. Spin–orbit coupling is left out unless it's named, and starts with spin were tried in r²SCAN+rVV10. Each layer's type of structure is assumed, and it may never have been made in that form. The whole upper layer is shifted along the cell's long diagonal, and at each shift only its mean place in the plane is held. Each stacking keeps its symmetry, which in the hollows is threefold. Barriers and stresses are read from a Fourier series through those energies and slopes. Real bilayers switch by moving their walls, so the barrier gives no coercive field. The FFT grids are set by hand, so that compared runs share them, and VASP warns wherever one is under its accurate size.", "definitions": "In the eclipsed stacking the facing anions lie over each other, and the hollow ones are a third and two thirds of the cell's long diagonal from it. A stacking's letters are its planes' sites from the bottom, with capitals for the anions and a space between layers. Two layers are parallel if the sites run the same way from the first plane of each to its second. The binding energy is against the layers alone on the same lattice, per area of one interface, and a spacing is between the facing planes of atoms. The potential's step is the electrostatic potential in the vacuum above less that below, and so is positive where the dipole points up. An electron's vacuum level is that much higher below than above. The polarisation is the dipole per area, which is ε₀ times the step. The moved electrons are those that cross the middle of a gap as the layers are put together.", "known_errors": ["Against measurements, r²SCAN+rVV10's mean absolute error, as a share of their mean, is 16% for the steps of BN's and four dichalcogenides' parallel stacks of 2 to 6 layers (chiefly Wang et al., arXiv:2108.07659, and Cao et al., arXiv:2407.20303; 14 values, mostly too low; 18% in changes between like cases, with 13 of 16 the right way; mark met); 2.8% for a BN bilayer's steps up to 1.7 GPa (arXiv:2609.30491; 5 values, mostly too high; 13% in changes between like cases, with 10 of 10 the right way; mark met); 6% for the splittings at K between the layers of WSe₂ (2 values; 36% in changes between like cases, with 1 of 1 the right way; mark met); 7% for bilayers' shear modes (10 values, mostly too low; 29% in changes between like cases, with 4 of 4 the right way; mark met); 6% for their breathing modes (7 values, mostly too low; 48% in changes between like cases, with 5 of 5 the right way; mark met); 51% for a shear wall's width in WS₂ (Weston et al., arXiv:1911.12664, who don't define it; 1 value, too high; mark missed); 0.3% for hexagonal layers' lattice constants, against their bulk crystals' (11 values, mostly too high; 2.2% in changes between like cases, with 53 of 53 the right way; mark met); 1.6% for the distances between layers' middles, against their bulk crystals' (13 values, mostly too high; 3.4% in changes between like cases, with 67 of 67 the right way; mark met). The marks are our own, and were set beforehand.", "Barriers and binding energies weren't checked against measurements. In an early sample of these bilayers, the bridge's energy differs from the RPA's by 6% (40 cases, and 30% at worst) in r²SCAN+rVV10, and by 77% (40 cases, mostly above, and 124% at worst) in HSE06-D3(BJ). Neither the RPA nor HSE06-D3(BJ) has its own spacings, on which that energy depends steeply.", "The LDA has no long-range dispersion. Its binding energies in an early sample of bilayers differ from r²SCAN+rVV10's by 34% (144 cases, mostly below, and 50% at worst).", "In an early sample, Quantum ESPRESSO differs from VASP by 7% (47 cases, mostly below, and at worst −9.9 against +1.9 mV) in the step, and 11% (56 cases, mostly below, and 18% at worst) in the bridge's energy. Each such percentage is the sum of the differences' sizes over the sum of the values'. A later case can differ by more than the sample's worst.", "A Janus layer's own step differs between the codes through Quantum ESPRESSO's potentials, which were made for PBE. In one MoSSe layer its step is 11% under VASP's with PseudoDojo's and 5% over with SG15's, while harder potentials move VASP's by under 2%.", "Band edges and gaps weren't checked against measurements. These methods' gaps, HSE06's included, are usually under a free layer's quasiparticle gap."], "layers_from_the_bottom": [{"layer": "GaSe-type GaInSe₂ (Se–In–Ga–Se from the bottom)", "structure": "of GaSe's type", "r²SCAN+rVV10": {"own_lattice_constant_A": 3.873, "strain_percent": 0.0, "size_of_its_own_step_V": 0.255}}, {"layer": "GaSe-type GaInSe₂ (Se–Ga–In–Se from the bottom)", "structure": "of GaSe's type", "r²SCAN+rVV10": {"own_lattice_constant_A": 3.873, "strain_percent": 0.0, "size_of_its_own_step_V": 0.255}}], "symmetry": "The two hollow stackings are each other's mirror images, with the same energy and opposite dipoles. So only the first is listed, and the bridge and the eclipsed stacking have no vertical dipole.", "lattice_constant_A": {"r²SCAN+rVV10": 3.873, "rev-vdW-DF2": 3.904, "optB86b-vdW": 3.893, "LDA": 3.823}, "binding_energy_in_the_lower_hollow_meV_per_A2": {"r²SCAN+rVV10": 14.71, "LDA": 9.7}, "stackings": {"first hollow": {"sites": "AbbA BccB", "spacing_A": {"r²SCAN+rVV10": 3.229, "rev-vdW-DF2": 3.129, "optB86b-vdW": 3.128, "LDA": 2.999}, "potential's_step_mV": {"r²SCAN+rVV10": -16.0, "rev-vdW-DF2": -21.8, "optB86b-vdW": -22.0, "LDA": -30.1, "HSE06-D3(BJ)": -12.1}, "upward_force_left_on_the_upper_layer_eV_per_A_per_cell": {"HSE06-D3(BJ)": -0.083}, "electrons_moved_up_1e12_per_cm2": {"r²SCAN+rVV10": [0.72]}, "rise_of_the_mean_potential_at_the_atoms_between_the_layers_mV": {"r²SCAN+rVV10": -16.6, "rev-vdW-DF2": -22.9, "rev-vdW-DF2 with spin–orbit coupling": -22.8, "optB86b-vdW": -22.8, "LDA": -32.0, "HSE06": -12.3}, "shear_mode_of_rigid_layers_per_cm": {"r²SCAN+rVV10": 13.2, "optB86b-vdW": 13.7, "LDA": 14.8}, "breathing_mode_of_rigid_layers_per_cm": {"r²SCAN+rVV10": 23.3, "rev-vdW-DF2": 23.7, "optB86b-vdW": 23.9, "LDA": 24.6}, "gap_eV": {"r²SCAN+rVV10": 1.511, "rev-vdW-DF2": 0.953, "rev-vdW-DF2 with spin–orbit coupling": 0.929, "optB86b-vdW": 1.026, "LDA": 1.098, "HSE06": 1.897}, "valence_and_conduction_edges_against_the_vacuum_above_eV": {"r²SCAN+rVV10": [-5.987, -4.476], "rev-vdW-DF2": [-5.885, -4.932], "rev-vdW-DF2 with spin–orbit coupling": [-5.85, -4.921], "optB86b-vdW": [-5.864, -4.838], "LDA": [-5.862, -4.764], "HSE06": [-6.216, -4.319]}, "their_places": {"r²SCAN+rVV10": ["0.14 of the way from Γ to K, with 49% and 51% on the layers from the bottom", "Γ, with 49% and 51% on the layers from the bottom"], "rev-vdW-DF2 with spin–orbit coupling": ["0.15 of the way from Γ to K, with 48% and 52% on the layers from the bottom", "Γ, with 48% and 52% on the layers from the bottom"], "HSE06": ["0.14 of the way from Γ to K, with 50% and 50% on the layers from the bottom", "Γ, with 49% and 51% on the layers from the bottom"]}}, "bridge": {"sites": "midway between the hollows", "energy_over_the_first_hollow_meV_per_cell": {"r²SCAN+rVV10": 17.23, "LDA": 19.51, "HSE06-D3(BJ)": 25.69}, "spacing_A": {"r²SCAN+rVV10": 3.361, "LDA": 3.152}, "upward_force_left_on_the_upper_layer_eV_per_A_per_cell": {"HSE06-D3(BJ)": -0.079}}, "eclipsed": {"sites": "AbbA AbbA", "energy_over_the_first_hollow_meV_per_cell": {"r²SCAN+rVV10": 78.93, "LDA": 73.82, "HSE06-D3(BJ)": 122.18}, "spacing_A": {"r²SCAN+rVV10": 3.972, "rev-vdW-DF2": 3.865, "optB86b-vdW": 3.85, "LDA": 3.829}, "upward_force_left_on_the_upper_layer_eV_per_A_per_cell": {"HSE06-D3(BJ)": -0.071}}}, "sliding_between_the_hollows": {"change_in_the_step_from_the_first_to_the_second_mV": {"r²SCAN+rVV10": 32.0, "rev-vdW-DF2": 43.6, "optB86b-vdW": 44.1, "LDA": 60.2, "HSE06-D3(BJ)": 24.1}, "half_the_change_in_polarisation_pC_per_m": {"r²SCAN+rVV10": 0.142, "rev-vdW-DF2": 0.193, "optB86b-vdW": 0.195, "LDA": 0.267, "HSE06-D3(BJ)": 0.107}, "methods_agree_on_that_change's_sign": "yes", "barrier_from_the_lower_hollow_meV_per_cell": {"r²SCAN+rVV10": 17.23, "LDA": 19.51}, "barrier_from_the_lower_hollow_meV_per_A2": {"r²SCAN+rVV10": 1.327, "LDA": 1.541}, "largest_shear_stress_out_of_the_lower_hollow_MPa": {"r²SCAN+rVV10": 300.0, "LDA": 359.0}}, "lone_wall_between_opposite_domains": {"model": "These are worked out from each method's sliding curve and the layer's stiffness, by the continuum Frenkel–Kontorova model of two flat sheets that share the strain, and not from a cell with a wall in it. A shear wall runs along the slip, and a tensile one across it. The width is the slip over its steepest gradient.", "layer's_C11_and_C12_N_per_m": {"r²SCAN+rVV10": [68.9, 18.4], "rev-vdW-DF2": [59.8, 14.9], "optB86b-vdW": [60.9, 15.4], "LDA": [66.6, 17.5]}, "shear_wall's_energy_eV_per_nm": {"r²SCAN+rVV10": 0.685, "optB86b-vdW": 0.67, "LDA": 0.725}, "shear_wall's_width_nm": {"r²SCAN+rVV10": 3.85, "optB86b-vdW": 3.58, "LDA": 3.48}, "tensile_wall's_energy_eV_per_nm": {"r²SCAN+rVV10": 1.131, "optB86b-vdW": 1.096, "LDA": 1.194}, "tensile_wall's_width_nm": {"r²SCAN+rVV10": 6.37, "optB86b-vdW": 5.86, "LDA": 5.73}}, "r²SCAN+rVV10_along_the_long_diagonal": {"shift_from_the_eclipsed_stacking_A": [0.0, 1.118, 2.236, 2.795, 3.354], "energy_meV_per_cell": [78.93, 50.48, 0.0, 9.79, 17.23], "spacing_A": [3.972, 3.65, 3.229, 3.305, 3.361], "potential's_step_mV": [0.0, -2.7, -16.0, -10.1, 0.0]}, "r²SCAN+rVV10_structure_in_the_first_hollow": {"cell_A": [[3.3537, -1.9363, 0.0], [3.3537, 1.9363, 0.0], [0.0, 0.0, 28.0]], "fractional_positions": {"Se": "0.0000 0.0000 0.2609; 0.0000 0.0000 0.4423; 0.3333 0.3333 0.5577; 0.3333 0.3333 0.7391", "In": "0.3333 0.3333 0.3091; 0.6667 0.6667 0.6909", "Ga": "0.3333 0.3333 0.4025; 0.6667 0.6667 0.5975"}}, "run_times": ["r²SCAN+rVV10 relaxation in VASP, 3 runs (4 atoms): 171 to 570 s each on 8 vCPUs (AMD EPYC).", "r²SCAN+rVV10 relaxation in VASP, 4 runs (4 to 8 atoms): 434 to 812 s each on 16 vCPUs (AMD EPYC, Intel Xeon).", "r²SCAN+rVV10 relaxation in VASP, 4 runs (8 atoms): 632 to 837 s each on 32 vCPUs (AMD EPYC, Intel Xeon).", "r²SCAN+rVV10 single point and bands in VASP (8 atoms): 499 s on 32 vCPUs (AMD EPYC).", "r²SCAN+rVV10 single points in VASP (8 atoms): 5,235 s on 16 vCPUs (AMD EPYC).", "rev-vdW-DF2 relaxation in VASP, 6 runs (4 to 8 atoms): 78 to 412 s each on 8 vCPUs (AMD EPYC).", "rev-vdW-DF2 relaxation in VASP, 3 runs (8 atoms): 262 to 565 s each on 16 vCPUs (AMD EPYC).", "rev-vdW-DF2 single point and bands in VASP (8 atoms): 174 s on 16 vCPUs (AMD EPYC).", "rev-vdW-DF2 single point and bands with spin–orbit coupling in VASP (8 atoms): 726 s on 32 vCPUs (AMD EPYC).", "rev-vdW-DF2 single points in VASP (8 atoms): 582 s on 8 vCPUs (AMD EPYC).", "optB86b-vdW relaxation in VASP, 6 runs (4 to 8 atoms): 112 to 374 s each on 8 vCPUs (AMD EPYC).", "optB86b-vdW relaxation in VASP, 3 runs (8 atoms): 355 to 450 s each on 16 vCPUs (AMD EPYC, Intel Xeon).", "optB86b-vdW single point and bands in VASP (8 atoms): 181 s on 16 vCPUs (AMD EPYC).", "optB86b-vdW single points in VASP (8 atoms): 578 s on 8 vCPUs (AMD EPYC).", "LDA relaxation in VASP, 6 runs (4 to 8 atoms): 41 to 245 s each on 8 vCPUs (AMD EPYC, Intel Xeon).", "LDA relaxation in VASP, 3 runs (8 atoms): 338 to 448 s each on 16 vCPUs (Intel Xeon).", "LDA single point and bands in VASP (8 atoms): 147 s on 16 vCPUs (AMD EPYC).", "LDA single points in VASP (8 atoms): 771 s on 8 vCPUs (AMD EPYC).", "HSE06-D3(BJ) single point in VASP, 3 runs (8 atoms): 681 to 987 s each on 32 vCPUs (AMD EPYC).", "r²SCAN+rVV10 single points with spin in VASP (8 atoms): 999 s on 16 vCPUs (AMD EPYC).", "r²SCAN+rVV10 single points of the layers, together and alone, in VASP (8 atoms): 428 s on 16 vCPUs (Intel Xeon)."]}